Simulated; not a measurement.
{"formula": "Ti2VCo3", "space_group": "P-3m1", "property": "magnetic moments under pressure", "method": {"name": "r²SCAN, from cells of slightly less and more volume with the shape and atoms relaxed, at 0 K", "program": "dft", "known_error": "In our tests of r²SCAN on three strongly magnetic metals, the net moment's fall with pressure was within 12% of the measured one in two of them, but three times too small in YFe₂, and in 29 crystals whose d ln m/d ln V was 1 or more, another meta-GGA found no magnetic order in half, and typically differed by a factor of two in the rest."}, "notes": ["The remaining notes are on the crystal's structure and ground state.", "r²SCAN puts the magnetic metals Cr, Fe and Co too low in energy beside many of their compounds, so one that has been made can seem unstable, most of all where that element is among its competing phases.", "r²SCAN can give a metal moments that are too large, or that the real one lacks, and can choose the wrong order."], "structure": {"cell": {"a": 4.177, "c": 5.124}, "sites": [["Ti", "2d", "1/3", "2/3", 0.3233], ["V", "1a", 0, 0, 0], ["Co", "1b", 0, 0, 0.5], ["Co", "2d", "1/3", "2/3", 0.8311]], "relaxed_in": "r²SCAN", "starting_structure": "a calculated one from the Alexandria database"}, "values": {"log_moment_slope_with_log_volume": 1.51, "hydrostatic_bulk_modulus_GPa": 173}, "ground_state": {"method": "r²SCAN", "program": "dft", "energy_above_hull_meV_per_atom": 6, "magnetic_order": "ferromagnetic"}, "notes_on_the_results": {"notes": ["With 2% less and more volume (steps of 0.02 in ln V), and the shape and atoms relaxed, in the same magnetic order, the pressure changes by +3.63 and −3.31 GPa, which is a bulk modulus of 173 GPa. Each 1% of volume changes a by 0.33% and c by 0.34%.", "The integral of the spin density's size, which is 1.09 μB per atom, changes by −2.97% when squeezed and by +3.07% when stretched, so d ln m/d ln V is 1.51. The net moment changes by −0.004 and +0.001 μB per formula unit."]}, "run_times": {"this_property": ["r²SCAN relaxation in a fixed cell, 5 runs (6 atoms, 1,152 k-points, spin-polarised): from 16 s to 25 s (both of those: 3 steps) on 16 vCPUs (Intel Xeon), summing to 99 s."]}}